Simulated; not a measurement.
{"formula": "AgBiZnF6", "space_group": "P-31c", "property": "elastic stiffness", "method": {"name": "r²SCAN, from the stresses under strains of about 1% with the atoms relaxed, at 0 K", "program": "dft", "known_error": "In our tests of r²SCAN on semiconductors and insulators without moments, the bulk modulus was typically 6% from the measured one (167 crystals), and the shear modulus 4%, mostly too high (57)."}, "notes": ["The constants are the independent ones, in Voigt's notation, with x along a and y in the plane of a and b.", "The first three moduli are a polycrystal's, as Hill's means of Reuss's and Voigt's bounds, and they give the sound speeds and the Debye temperature. The hydrostatic bulk modulus is a single crystal's, in the limit of zero pressure. The minimum conductivity is Cahill's estimate of what vibrations alone would carry in the same solid fully disordered, at high temperature, and isn't the crystal's.", "An elastically stable crystal can still have unstable vibrations.", "The values leave out spin–orbit coupling.", "The remaining notes are on the crystal's structure and ground state.", "r²SCAN puts Cu's and Ag's filled d levels too high, so such a compound's gap is typically 1 to 2 eV too narrow, and can close.", "With spin–orbit coupling a gap in r²SCAN is usually too narrow, so it needn't be nearer the real one than the gap without."], "caution": "Some of these results are doubtful; see the notes after them.", "structure": {"cell": {"a": 5.835, "c": 9.334}, "sites": [["Ag", "2b", 0, 0, 0], ["Bi", "2c", "1/3", "2/3", 0.25], ["Zn", "2d", "2/3", "1/3", 0.25], ["F", "12i", 0.0307, 0.3795, 0.6336]], "relaxed_in": "r²SCAN", "starting_structure": "a calculated one from the Alexandria database"}, "values": {"bulk_modulus_GPa": 46.8, "shear_modulus_GPa": 11.2, "young_modulus_GPa": 31.0, "poisson_ratio": 0.39, "elastically_stable": true, "elastic_constants_GPa": {"C11": 99.4, "C12": 77.2, "C13": 37.2, "C33": 34.2, "C44": 11.2, "C15": 2.6}, "density_g_per_cm3": 5.99, "hydrostatic_bulk_modulus_GPa": 34.0, "bulk_modulus_bounds_GPa": [34.0, 59.6], "shear_modulus_bounds_GPa": [10.2, 12.1], "universal_anisotropy_index": 1.7, "bulk_over_shear_modulus": 4.19, "young_moduli_along_x_y_z_GPa": [34.4, 34.4, 18.5], "linear_compressibilities_along_x_y_z_per_TPa": [-0.92, -0.92, 31.2], "longitudinal_sound_speed_km_per_s": 3.21, "transverse_sound_speed_km_per_s": 1.37, "mean_sound_speed_km_per_s": 1.54, "debye_temperature_K": 185, "minimum_lattice_thermal_conductivity_W_per_m_K": 0.54}, "ground_state": {"method": "r²SCAN", "program": "dft", "energy_above_hull_meV_per_atom": 95, "magnetic_order": "none"}, "notes_on_the_results": {"notes": ["The crystal is so anisotropic that its polycrystal's bulk modulus, and what follows from that, is only a rough guide."]}, "run_times": {"this_property": ["r²SCAN relaxation in a fixed cell for the elastic constants, 5 runs (18 atoms, 75 k-points): from 8 s (1 step) to 17 s (5 steps) on 16 vCPUs (AMD EPYC), summing to 71 s."]}}